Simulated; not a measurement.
{"material": "amorphous Hf₀.₆Sc₀.₄O₁.₃₁N₀.₃₃ on GaN", "family": "amorphous insulators on GaN and silicon carbide", "design": {"channel": "GaN", "host": "Hf", "guest": "Sc", "share": 0.4, "nitrogen": 0.2}, "what": "one periodic stack of amorphous Hf₀.₆Sc₀.₄O₁.₃₁N₀.₃₃ and GaN(0001), with two interfaces", "formula": "Ga120Hf25Sc17H18N135O62", "method": "Quenched from the melt with the learned potential PET-MAD, and partly relaxed in r²SCAN with the channel's inner planes held. The barriers use this stack's line-up, HSE06 edges for the channel, and dielectric-dependent PBE0 edges for the vibrating glass. The channel is two mirrored halves, whose backs are capped with hydrogen and face each other across a gap.", "check_against_measurements": {"summary": "Barriers for holes were compared with 18 photoemission values from three groups, mostly of simple oxides on GaN. A change of insulator within one group's values was 0.63 eV off, against 1.03 eV for predicting no change, but among the metal oxides alone it was hardly better than predicting no change. Barriers for electrons failed the same check (1.6 eV off, no better than no change), and oxynitrides, the interface's own dipole and the other properties are unchecked.", "properties": {"barrier for holes": {"bar": "missed, with an error in a change of 0.63 eV, where 0.5 was allowed and predicting no change gives 1.03", "least_change_taken_as_resolved": "0.65 eV"}}, "failed": {"barrier for electrons": "an error in a change of 1.63 eV, against a bar of 0.50 and 1.60 for predicting no change"}}, "known_limit": "Against 12 measured cases on GaN and SiC, ten of this method's conduction edges were within about 0.8 eV, as often high as low. MgO's was about 3 eV too low, and that of an oxide of Al and Ti 1.5 eV too high. So a change in the barrier for electrons between insulators was no better than predicting none.", "caveats": ["By our own rule, a cell is partly crystallised if its cations' strongest Bragg peak is over half a perfect crystal's. Glassy ones have 0.15 to 0.4 of it, and some lie between.", "The hybrid's gaps of these glasses can miss those of real films by about 2 eV either way. Silica's is 9.9 eV against a measured 8.9 (Afanas'ev and Stesmans, 2000), and MgO's barriers on GaN are 2.3 eV for holes and 0.1 for electrons, against a measured 1.2 and 2.8 (Supardan and colleagues, 2019)."], "against_photoemission": "This very pair wasn't compared. In the check's HfO₂ on GaN, the barrier for holes is 0.31 eV above the median of 2 series of measurements (whose values span 1.3 eV). Nitrogen moves the valence edge, and this design may miss by another amount.", "quench_ps": 13.8, "partly_crystallised": false, "strongest_bragg_peak_of_the_cations": 0.459, "barriers_ev": {"electrons": 1.184, "holes": 0.245}, "r2scan_gap_at_one_k_point_ev": 2.208, "largest_force_left_ev_angstrom": 0.09, "structure_from_learned_potential": {"lattice_angstrom": [[9.567, 5.524, 0.0], [-9.567, 5.524, 0.0], [0.0, 0.0, 44.586]], "sites_fractional": [["Ga", 0.9946, 0.4991, 0.6302], ["Ga", 0.1615, 0.8325, 0.6291], ["Ga", 0.9947, 0.0009, 0.6287], ["Ga", 0.1619, 0.3324, 0.6271], ["Ga", 0.3247, 0.66, 0.628], ["Ga", 0.3297, 0.1666, 0.6283], ["Ga", 0.4957, 0.4983, 0.6269], ["Ga", 0.6603, 0.8355, 0.6274], ["Ga", 0.4921, 0.0002, 0.631], ["Ga", 0.6659, 0.3345, 0.6292], ["Ga", 0.8297, 0.6674, 0.6314], ["Ga", 0.8267, 0.1696, 0.6278], ["N", 0.1605, 0.6653, 0.6151], ["N", 0.3275, 0.9994, 0.6152], ["N", 0.1631, 0.1651, 0.6145], ["N", 0.3292, 0.4977, 0.6136], ["N", 0.4915, 0.8323, 0.6154], ["N", 0.4963, 0.3309, 0.6144], ["N", 0.6644, 0.6694, 0.615], ["N", 0.8285, 0.0015, 0.6148], ["N", 0.6576, 0.1628, 0.6146], ["N", 0.8321, 0.5032, 0.615], ["N", 0.9956, 0.8346, 0.6155], ["N", 0.9953, 0.3348, 0.6147], ["Ga", 0.1654, 0.6662, 0.5711], ["Ga", 0.3329, 0.9998, 0.5712], ["Ga", 0.1665, 0.1662, 0.5707], ["Ga", 0.3332, 0.5, 0.5702], ["Ga", 0.4987, 0.8337, 0.5711], ["Ga", 0.4999, 0.3326, 0.5707], ["Ga", 0.6674, 0.6672, 0.571], ["Ga", 0.8331, 0.0004, 0.5707], ["Ga", 0.6649, 0.1658, 0.571], ["Ga", 0.8335, 0.5008, 0.5714], ["Ga", 0.9991, 0.8331, 0.5714], ["Ga", 0.9992, 0.3341, 0.5707], ["N", 0.0, 0.5, 0.5567], ["N", 0.1667, 0.8333, 0.5567], ["N", 0.0, 0.0, 0.5567], ["N", 0.1667, 0.3333, 0.5567], ["N", 0.3333, 0.6667, 0.5567], ["N", 0.3333, 0.1667, 0.5567], ["N", 0.5, 0.5, 0.5567], ["N", 0.6667, 0.8333, 0.5567], ["N", 0.5, 0.0, 0.5567], ["N", 0.6667, 0.3333, 0.5567], ["N", 0.8333, 0.6667, 0.5567], ["N", 0.8333, 0.1667, 0.5567], ["Ga", 0.0, 0.5, 0.5128], ["Ga", 0.1667, 0.8333, 0.5128], ["Ga", 0.0, 0.0, 0.5128], ["Ga", 0.1667, 0.3333, 0.5128], ["Ga", 0.3333, 0.6667, 0.5128], ["Ga", 0.3333, 0.1667, 0.5128], ["Ga", 0.5, 0.5, 0.5128], ["Ga", 0.6667, 0.8333, 0.5128], ["Ga", 0.5, 0.0, 0.5128], ["Ga", 0.6667, 0.3333, 0.5128], ["Ga", 0.8333, 0.6667, 0.5128], ["Ga", 0.8333, 0.1667, 0.5128], ["N", 0.1667, 0.6667, 0.4984], ["N", 0.3333, 1.0, 0.4984], ["N", 0.1667, 0.1667, 0.4984], ["N", 0.3333, 0.5, 0.4984], ["N", 0.5, 0.8333, 0.4984], ["N", 0.5, 0.3333, 0.4984], ["N", 0.6667, 0.6667, 0.4984], ["N", 0.8333, 1.0, 0.4984], ["N", 0.6667, 0.1667, 0.4984], ["N", 0.8333, 0.5, 0.4984], ["N", 0.0, 0.8333, 0.4984], ["N", 1.0, 0.3333, 0.4984], ["Ga", 0.1667, 0.6667, 0.4545], ["Ga", 0.3333, 1.0, 0.4545], ["Ga", 0.1667, 0.1667, 0.4545], ["Ga", 0.3333, 0.5, 0.4545], ["Ga", 0.5, 0.8333, 0.4545], ["Ga", 0.5, 0.3333, 0.4545], ["Ga", 0.6667, 0.6667, 0.4545], ["Ga", 0.8333, 1.0, 0.4545], ["Ga", 0.6667, 0.1667, 0.4545], ["Ga", 0.8333, 0.5, 0.4545], ["Ga", 0.0, 0.8333, 0.4545], ["Ga", 1.0, 0.3333, 0.4545], ["N", 0.0, 0.5, 0.4402], ["N", 0.1667, 0.8333, 0.4402], ["N", 0.0, 0.0, 0.4402], ["N", 0.1667, 0.3333, 0.4402], ["N", 0.3333, 0.6667, 0.4402], ["N", 0.3333, 0.1667, 0.4402], ["N", 0.5, 0.5, 0.4402], ["N", 0.6667, 0.8333, 0.4402], ["N", 0.5, 0.0, 0.4402], ["N", 0.6667, 0.3333, 0.4402], ["N", 0.8333, 0.6667, 0.4402], ["N", 0.8333, 0.1667, 0.4402], ["Ga", 0.0, 0.5, 0.3963], ["Ga", 0.1667, 0.8333, 0.3963], ["Ga", 0.0, 0.0, 0.3963], ["Ga", 0.1667, 0.3333, 0.3963], ["Ga", 0.3333, 0.6667, 0.3963], ["Ga", 0.3333, 0.1667, 0.3963], ["Ga", 0.5, 0.5, 0.3963], ["Ga", 0.6667, 0.8333, 0.3963], ["Ga", 0.5, 0.0, 0.3963], ["Ga", 0.6667, 0.3333, 0.3963], ["Ga", 0.8333, 0.6667, 0.3963], ["Ga", 0.8333, 0.1667, 0.3963], ["N", 0.1667, 0.6667, 0.3819], ["N", 0.3333, 1.0, 0.3819], ["N", 0.1667, 0.1667, 0.3819], ["N", 0.3333, 0.5, 0.3819], ["N", 0.5, 0.8333, 0.3819], ["N", 0.5, 0.3333, 0.3819], ["N", 0.6667, 0.6667, 0.3819], ["N", 0.8333, 1.0, 0.3819], ["N", 0.6667, 0.1667, 0.3819], ["N", 0.8333, 0.5, 0.3819], ["N", 0.0, 0.8333, 0.3819], ["N", 1.0, 0.3333, 0.3819], ["H", 0.3333, 1.0, 0.3591], ["H", 0.1667, 0.1667, 0.3591], ["H", 0.3333, 0.5, 0.3591], ["H", 0.5, 0.8333, 0.3591], ["H", 0.6667, 0.6667, 0.3591], ["H", 0.6667, 0.1667, 0.3591], ["H", 0.8333, 0.5, 0.3591], ["H", 0.0, 0.8333, 0.3591], ["H", 1.0, 0.3333, 0.3591], ["Ga", 0.0046, 0.5024, 0.9976], ["Ga", 0.1671, 0.8379, 0.0003], ["Ga", 0.9992, 0.0072, 0.9966], ["Ga", 0.1692, 0.3394, 0.9996], ["Ga", 0.3355, 0.6734, 0.001], ["Ga", 0.3373, 0.1681, 0.0019], ["Ga", 0.4997, 0.4975, 0.0007], ["Ga", 0.6657, 0.8349, 0.9996], ["Ga", 0.5027, 0.0047, 0.0013], ["Ga", 0.6695, 0.3358, 0.0009], ["Ga", 0.8292, 0.6663, 0.9996], ["Ga", 0.831, 0.1672, 0.0013], ["N", 0.1651, 0.6684, 0.0143], ["N", 0.3337, 0.0013, 0.0157], ["N", 0.1664, 0.1695, 0.0133], ["N", 0.336, 0.5046, 0.014], ["N", 0.503, 0.8364, 0.0149], ["N", 0.5036, 0.3355, 0.0156], ["N", 0.6649, 0.6678, 0.0141], ["N", 0.8333, 0.0006, 0.0138], ["N", 0.6678, 0.1701, 0.0156], ["N", 0.8386, 0.5046, 0.0133], ["N", 0.9964, 0.8375, 0.0128], ["N", 0.0008, 0.3349, 0.0138], ["Ga", 0.1658, 0.6665, 0.058], ["Ga", 0.3334, 0.9999, 0.0588], ["Ga", 0.1659, 0.1665, 0.0577], ["Ga", 0.3338, 0.5005, 0.0582], ["Ga", 0.5007, 0.8337, 0.0585], ["Ga", 0.5008, 0.3337, 0.0588], ["Ga", 0.6667, 0.667, 0.0581], ["Ga", 0.8338, 0.9998, 0.0579], ["Ga", 0.6667, 0.167, 0.0588], ["Ga", 0.8348, 0.501, 0.0577], ["Ga", 0.9995, 0.8344, 0.0573], ["Ga", 0.0004, 0.334, 0.0579], ["N", 0.0, 0.5, 0.0726], ["N", 0.1667, 0.8333, 0.0726], ["N", 0.0, 0.0, 0.0726], ["N", 0.1667, 0.3333, 0.0726], ["N", 0.3333, 0.6667, 0.0726], ["N", 0.3333, 0.1667, 0.0726], ["N", 0.5, 0.5, 0.0726], ["N", 0.6667, 0.8333, 0.0726], ["N", 0.5, 0.0, 0.0726], ["N", 0.6667, 0.3333, 0.0726], ["N", 0.8333, 0.6667, 0.0726], ["N", 0.8333, 0.1667, 0.0726], ["Ga", 0.0, 0.5, 0.1165], ["Ga", 0.1667, 0.8333, 0.1165], ["Ga", 0.0, 0.0, 0.1165], ["Ga", 0.1667, 0.3333, 0.1165], ["Ga", 0.3333, 0.6667, 0.1165], ["Ga", 0.3333, 0.1667, 0.1165], ["Ga", 0.5, 0.5, 0.1165], ["Ga", 0.6667, 0.8333, 0.1165], ["Ga", 0.5, 0.0, 0.1165], ["Ga", 0.6667, 0.3333, 0.1165], ["Ga", 0.8333, 0.6667, 0.1165], ["Ga", 0.8333, 0.1667, 0.1165], ["N", 0.1667, 0.6667, 0.1309], ["N", 0.3333, 1.0, 0.1309], ["N", 0.1667, 0.1667, 0.1309], ["N", 0.3333, 0.5, 0.1309], ["N", 0.5, 0.8333, 0.1309], ["N", 0.5, 0.3333, 0.1309], ["N", 0.6667, 0.6667, 0.1309], ["N", 0.8333, 1.0, 0.1309], ["N", 0.6667, 0.1667, 0.1309], ["N", 0.8333, 0.5, 0.1309], ["N", 0.0, 0.8333, 0.1309], ["N", 1.0, 0.3333, 0.1309], ["Ga", 0.1667, 0.6667, 0.1748], ["Ga", 0.3333, 1.0, 0.1748], ["Ga", 0.1667, 0.1667, 0.1748], ["Ga", 0.3333, 0.5, 0.1748], ["Ga", 0.5, 0.8333, 0.1748], ["Ga", 0.5, 0.3333, 0.1748], ["Ga", 0.6667, 0.6667, 0.1748], ["Ga", 0.8333, 1.0, 0.1748], ["Ga", 0.6667, 0.1667, 0.1748], ["Ga", 0.8333, 0.5, 0.1748], ["Ga", 0.0, 0.8333, 0.1748], ["Ga", 1.0, 0.3333, 0.1748], ["N", 0.0, 0.5, 0.1891], ["N", 0.1667, 0.8333, 0.1891], ["N", 0.0, 0.0, 0.1891], ["N", 0.1667, 0.3333, 0.1891], ["N", 0.3333, 0.6667, 0.1891], ["N", 0.3333, 0.1667, 0.1891], ["N", 0.5, 0.5, 0.1891], ["N", 0.6667, 0.8333, 0.1891], ["N", 0.5, 0.0, 0.1891], ["N", 0.6667, 0.3333, 0.1891], ["N", 0.8333, 0.6667, 0.1891], ["N", 0.8333, 0.1667, 0.1891], ["Ga", 0.0, 0.5, 0.233], ["Ga", 0.1667, 0.8333, 0.233], ["Ga", 0.0, 0.0, 0.233], ["Ga", 0.1667, 0.3333, 0.233], ["Ga", 0.3333, 0.6667, 0.233], ["Ga", 0.3333, 0.1667, 0.233], ["Ga", 0.5, 0.5, 0.233], ["Ga", 0.6667, 0.8333, 0.233], ["Ga", 0.5, 0.0, 0.233], ["Ga", 0.6667, 0.3333, 0.233], ["Ga", 0.8333, 0.6667, 0.233], ["Ga", 0.8333, 0.1667, 0.233], ["N", 0.1667, 0.6667, 0.2474], ["N", 0.3333, 1.0, 0.2474], ["N", 0.1667, 0.1667, 0.2474], ["N", 0.3333, 0.5, 0.2474], ["N", 0.5, 0.8333, 0.2474], ["N", 0.5, 0.3333, 0.2474], ["N", 0.6667, 0.6667, 0.2474], ["N", 0.8333, 1.0, 0.2474], ["N", 0.6667, 0.1667, 0.2474], ["N", 0.8333, 0.5, 0.2474], ["N", 0.0, 0.8333, 0.2474], ["N", 1.0, 0.3333, 0.2474], ["H", 0.3333, 1.0, 0.2702], ["H", 0.1667, 0.1667, 0.2702], ["H", 0.3333, 0.5, 0.2702], ["H", 0.5, 0.8333, 0.2702], ["H", 0.6667, 0.6667, 0.2702], ["H", 0.6667, 0.1667, 0.2702], ["H", 0.8333, 0.5, 0.2702], ["H", 0.0, 0.8333, 0.2702], ["H", 1.0, 0.3333, 0.2702], ["N", 0.1201, 0.2599, 0.7823], ["Hf", 0.6547, 0.7855, 0.7565], ["Sc", 0.294, 0.068, 0.8777], ["O", 0.9912, 0.0338, 0.6703], ["O", 0.769, 0.1422, 0.7921], ["O", 0.8473, 0.5542, 0.7909], ["O", 0.783, 0.6938, 0.7587], ["O", 0.5704, 0.9371, 0.8432], ["O", 0.931, 0.4874, 0.8939], ["N", 0.4992, 0.7109, 0.7255], ["N", 0.9785, 0.4072, 0.7797], ["Sc", 0.1502, 0.1779, 0.8261], ["O", 0.1833, 0.4152, 0.892], ["Sc", 0.3648, 0.9072, 0.827], ["O", 0.8645, 0.9183, 0.8325], ["O", 0.1844, 0.8738, 0.848], ["O", 0.6567, 0.4061, 0.8358], ["O", 0.5587, 0.8892, 0.7768], ["O", 0.8768, 0.1964, 0.905], ["Sc", 0.2, 0.1983, 0.9398], ["Hf", 0.8223, 0.0247, 0.6948], ["O", 0.2674, 0.1317, 0.7946], ["N", 0.1669, 0.8523, 0.9581], ["O", 0.0025, 0.5024, 0.6735], ["Hf", 0.3827, 0.4302, 0.8821], ["Sc", 0.3489, 0.7301, 0.7573], ["N", 0.2397, 0.0991, 0.7321], ["Sc", 0.8167, 0.3571, 0.8113], ["O", 0.2144, 0.7699, 0.7839], ["Hf", 0.7115, 0.9477, 0.8123], ["O", 0.5233, 0.4902, 0.9591], ["O", 0.3012, 0.7248, 0.8485], ["O", 0.3268, 0.6904, 0.9598], ["Sc", 0.961, 0.9122, 0.7445], ["O", 0.3291, 0.5743, 0.7903], ["N", 0.1822, 0.6294, 0.7284], ["Hf", 0.6524, 0.6598, 0.6924], ["Sc", 0.5204, 0.3176, 0.9327], ["O", 0.4967, 0.9984, 0.9608], ["N", 0.8324, 0.6777, 0.674], ["O", 0.6052, 0.5011, 0.7199], ["O", 0.6444, 0.2851, 0.7847], ["O", 0.0699, 0.8123, 0.7298], ["O", 0.3843, 0.9337, 0.7346], ["Hf", 0.9898, 0.6679, 0.6957], ["O", 0.1938, 0.3602, 0.9577], ["O", 0.4013, 0.9917, 0.9011], ["O", 0.4268, 0.0417, 0.7895], ["O", 0.8765, 0.6797, 0.85], ["Sc", 0.0288, 0.5981, 0.7616], ["O", 0.8096, 0.1546, 0.9598], ["Hf", 0.1644, 0.1825, 0.6957], ["O", 0.2453, 0.7001, 0.9043], ["Sc", 0.8328, 0.3286, 0.9363], ["Sc", 0.2065, 0.5259, 0.9336], ["O", 0.6494, 0.8448, 0.6706], ["O", 0.0444, 0.2742, 0.838], ["O", 0.4524, 0.9732, 0.6725], ["Sc", 0.5898, 0.0933, 0.7606], ["O", 0.8202, 0.8477, 0.9054], ["O", 0.013, 0.4765, 0.9555], ["Hf", 0.9386, 0.2133, 0.7607], ["Sc", 0.2981, 0.978, 0.6985], ["Hf", 0.4754, 0.2492, 0.8146], ["O", 0.0512, 0.8113, 0.8985], ["O", 0.0331, 0.5089, 0.841], ["O", 0.6156, 0.2677, 0.7284], ["O", 0.6221, 0.9456, 0.9014], ["N", 0.4877, 0.4104, 0.7787], ["N", 0.6761, 0.3327, 0.6705], ["N", 0.9963, 0.0187, 0.9512], ["O", 0.4732, 0.6134, 0.8545], ["O", 0.3116, 0.6354, 0.6695], ["N", 0.3564, 0.3406, 0.8376], ["O", 0.9814, 0.3297, 0.7196], ["Hf", 0.9936, 0.8346, 0.9401], ["N", 0.3374, 0.2477, 0.904], ["Hf", 0.2377, 0.9573, 0.7675], ["Sc", 0.5236, 0.3317, 0.6921], ["O", 0.7799, 0.2525, 0.8528], ["Hf", 0.9831, 0.3404, 0.8728], ["Hf", 0.9423, 0.872, 0.8699], ["O", 0.6844, 0.3396, 0.9595], ["Hf", 0.1202, 0.6887, 0.8687], ["N", 0.4559, 0.1114, 0.8484], ["Hf", 0.6819, 0.4582, 0.7574], ["Hf", 0.8468, 0.7347, 0.8047], ["Hf", 0.2879, 0.2795, 0.7604], ["Hf", 0.6263, 0.6473, 0.9316], ["O", 0.161, 0.3283, 0.6682], ["O", 0.9906, 0.1009, 0.7244], ["O", 0.5088, 0.4961, 0.668], ["Sc", 0.4507, 0.754, 0.8786], ["O", 0.1065, 0.0616, 0.8648], ["O", 0.8357, 0.9692, 0.7711], ["N", 0.6122, 0.5044, 0.8994], ["O", 0.353, 0.1922, 0.961], ["O", 0.3225, 0.163, 0.6725], ["Sc", 0.4501, 0.8014, 0.6919], ["Hf", 0.3362, 0.8647, 0.9383], ["Hf", 0.601, 0.0995, 0.877], ["O", 0.7378, 0.1055, 0.7263], ["O", 0.6546, 0.278, 0.9021], ["Hf", 0.1644, 0.4794, 0.7006], ["O", 0.0306, 0.8797, 0.7851], ["N", 0.6493, 0.7259, 0.8025], ["Hf", 0.466, 0.5418, 0.8123], ["O", 0.7848, 0.8457, 0.7175], ["O", 0.8153, 0.1714, 0.6695], ["O", 0.1534, 0.8266, 0.6713], ["O", 0.6712, 0.8327, 0.9568], ["O", 0.2539, 0.3622, 0.7214], ["Hf", 0.7925, 0.0066, 0.9305], ["Sc", 0.1322, 0.4407, 0.8079], ["Hf", 0.7911, 0.3068, 0.7024], ["O", 0.8172, 0.6772, 0.9566], ["O", 0.8666, 0.5075, 0.7272], ["O", 0.4442, 0.6159, 0.9121], ["Hf", 0.7426, 0.4632, 0.8756]]}, "structure_after_r2scan": {"lattice_angstrom": [[9.567, 5.524, 0.0], [-9.567, 5.524, 0.0], [0.0, 0.0, 44.586]], "sites_fractional": [["Ga", 0.9973, 0.4984, 0.6305], ["Ga", 0.1635, 0.8313, 0.6292], ["Ga", 0.997, 0.0001, 0.6288], ["Ga", 0.1639, 0.3314, 0.6273], ["Ga", 0.3276, 0.6604, 0.6289], ["Ga", 0.332, 0.1656, 0.6286], ["Ga", 0.4969, 0.4966, 0.6274], ["Ga", 0.6614, 0.8343, 0.628], ["Ga", 0.4942, 0.9988, 0.6309], ["Ga", 0.6688, 0.3339, 0.6298], ["Ga", 0.8313, 0.6667, 0.6318], ["Ga", 0.8285, 0.1682, 0.6283], ["N", 0.1632, 0.6645, 0.6153], ["N", 0.3293, 0.9985, 0.6152], ["N", 0.1654, 0.1646, 0.6145], ["N", 0.331, 0.4976, 0.6139], ["N", 0.4935, 0.8315, 0.6154], ["N", 0.4987, 0.3302, 0.6145], ["N", 0.6652, 0.6681, 0.6152], ["N", 0.8301, 0.0003, 0.6149], ["N", 0.6601, 0.1621, 0.6147], ["N", 0.8346, 0.5028, 0.6151], ["N", 0.9976, 0.8338, 0.6155], ["N", 0.997, 0.3336, 0.6148], ["Ga", 0.1657, 0.6661, 0.5713], ["Ga", 0.3331, 0.9997, 0.5713], ["Ga", 0.1668, 0.1662, 0.5708], ["Ga", 0.3334, 0.5001, 0.5705], ["Ga", 0.4989, 0.8335, 0.5713], ["Ga", 0.5001, 0.3326, 0.571], ["Ga", 0.6675, 0.6672, 0.5713], ["Ga", 0.833, 0.0002, 0.571], ["Ga", 0.6651, 0.1658, 0.5712], ["Ga", 0.8338, 0.5008, 0.5716], ["Ga", 0.9993, 0.8329, 0.5716], ["Ga", 0.9994, 0.334, 0.571], ["N", 0.0, 0.5, 0.5567], ["N", 0.1667, 0.8333, 0.5567], ["N", 0.0, 0.0, 0.5567], ["N", 0.1667, 0.3333, 0.5567], ["N", 0.3333, 0.6667, 0.5567], ["N", 0.3333, 0.1667, 0.5567], ["N", 0.5, 0.5, 0.5567], ["N", 0.6667, 0.8333, 0.5567], ["N", 0.5, 0.0, 0.5567], ["N", 0.6667, 0.3333, 0.5567], ["N", 0.8333, 0.6667, 0.5567], ["N", 0.8333, 0.1667, 0.5567], ["Ga", 0.0, 0.5, 0.5128], ["Ga", 0.1667, 0.8333, 0.5128], ["Ga", 0.0, 0.0, 0.5128], ["Ga", 0.1667, 0.3333, 0.5128], ["Ga", 0.3333, 0.6667, 0.5128], ["Ga", 0.3333, 0.1667, 0.5128], ["Ga", 0.5, 0.5, 0.5128], ["Ga", 0.6667, 0.8333, 0.5128], ["Ga", 0.5, 0.0, 0.5128], ["Ga", 0.6667, 0.3333, 0.5128], ["Ga", 0.8333, 0.6667, 0.5128], ["Ga", 0.8333, 0.1667, 0.5128], ["N", 0.1667, 0.6667, 0.4984], ["N", 0.3333, 1.0, 0.4984], ["N", 0.1667, 0.1667, 0.4984], ["N", 0.3333, 0.5, 0.4984], ["N", 0.5, 0.8333, 0.4984], ["N", 0.5, 0.3333, 0.4984], ["N", 0.6667, 0.6667, 0.4984], ["N", 0.8333, 1.0, 0.4984], ["N", 0.6667, 0.1667, 0.4984], ["N", 0.8333, 0.5, 0.4984], ["N", 0.0, 0.8333, 0.4984], ["N", 1.0, 0.3333, 0.4984], ["Ga", 0.1667, 0.6667, 0.4545], ["Ga", 0.3333, 1.0, 0.4545], ["Ga", 0.1667, 0.1667, 0.4545], ["Ga", 0.3333, 0.5, 0.4545], ["Ga", 0.5, 0.8333, 0.4545], ["Ga", 0.5, 0.3333, 0.4545], ["Ga", 0.6667, 0.6667, 0.4545], ["Ga", 0.8333, 1.0, 0.4545], ["Ga", 0.6667, 0.1667, 0.4545], ["Ga", 0.8333, 0.5, 0.4545], ["Ga", 0.0, 0.8333, 0.4545], ["Ga", 1.0, 0.3333, 0.4545], ["N", 0.0, 0.5, 0.4402], ["N", 0.1667, 0.8333, 0.4402], ["N", 0.0, 0.0, 0.4402], ["N", 0.1667, 0.3333, 0.4402], ["N", 0.3333, 0.6667, 0.4402], ["N", 0.3333, 0.1667, 0.4402], ["N", 0.5, 0.5, 0.4402], ["N", 0.6667, 0.8333, 0.4402], ["N", 0.5, 0.0, 0.4402], ["N", 0.6667, 0.3333, 0.4402], ["N", 0.8333, 0.6667, 0.4402], ["N", 0.8333, 0.1667, 0.4402], ["Ga", 0.0, 0.5, 0.3963], ["Ga", 0.1667, 0.8333, 0.3963], ["Ga", 0.0, 0.0, 0.3963], ["Ga", 0.1667, 0.3333, 0.3963], ["Ga", 0.3333, 0.6667, 0.3963], ["Ga", 0.3333, 0.1667, 0.3963], ["Ga", 0.5, 0.5, 0.3963], ["Ga", 0.6667, 0.8333, 0.3963], ["Ga", 0.5, 0.0, 0.3963], ["Ga", 0.6667, 0.3333, 0.3963], ["Ga", 0.8333, 0.6667, 0.3963], ["Ga", 0.8333, 0.1667, 0.3963], ["N", 0.1667, 0.6667, 0.3819], ["N", 0.3333, 1.0, 0.3819], ["N", 0.1667, 0.1667, 0.3819], ["N", 0.3333, 0.5, 0.3819], ["N", 0.5, 0.8333, 0.3819], ["N", 0.5, 0.3333, 0.3819], ["N", 0.6667, 0.6667, 0.3819], ["N", 0.8333, 1.0, 0.3819], ["N", 0.6667, 0.1667, 0.3819], ["N", 0.8333, 0.5, 0.3819], ["N", 0.0, 0.8333, 0.3819], ["N", 1.0, 0.3333, 0.3819], ["H", 0.3333, 1.0, 0.3591], ["H", 0.1667, 0.1667, 0.3591], ["H", 0.3333, 0.5, 0.3591], ["H", 0.5, 0.8333, 0.3591], ["H", 0.6667, 0.6667, 0.3591], ["H", 0.6667, 0.1667, 0.3591], ["H", 0.8333, 0.5, 0.3591], ["H", 0.0, 0.8333, 0.3591], ["H", 1.0, 0.3333, 0.3591], ["Ga", 0.0066, 0.5005, 0.9977], ["Ga", 0.1698, 0.8369, 0.0002], ["Ga", 0.0021, 0.0059, 0.9966], ["Ga", 0.1716, 0.3378, 0.9997], ["Ga", 0.3374, 0.6719, 0.0012], ["Ga", 0.3395, 0.1675, 0.0019], ["Ga", 0.5027, 0.4967, 0.0005], ["Ga", 0.6678, 0.8334, 0.9996], ["Ga", 0.5038, 0.0031, 0.0012], ["Ga", 0.672, 0.3346, 0.0008], ["Ga", 0.8323, 0.6658, 0.9999], ["Ga", 0.8327, 0.1654, 0.0013], ["N", 0.1672, 0.667, 0.0144], ["N", 0.3358, 0.0008, 0.0158], ["N", 0.1688, 0.1686, 0.0135], ["N", 0.3385, 0.5035, 0.014], ["N", 0.505, 0.8354, 0.0149], ["N", 0.5062, 0.3349, 0.0155], ["N", 0.6673, 0.6668, 0.0142], ["N", 0.8354, 0.9992, 0.0138], ["N", 0.6695, 0.1686, 0.0156], ["N", 0.8408, 0.5036, 0.0134], ["N", 0.9993, 0.8367, 0.0131], ["N", 0.0026, 0.3332, 0.0139], ["Ga", 0.1659, 0.6664, 0.0579], ["Ga", 0.3336, 0.9999, 0.0587], ["Ga", 0.166, 0.1664, 0.0576], ["Ga", 0.334, 0.5005, 0.058], ["Ga", 0.5009, 0.8337, 0.0584], ["Ga", 0.501, 0.3336, 0.0587], ["Ga", 0.6668, 0.667, 0.058], ["Ga", 0.834, 0.9996, 0.0577], ["Ga", 0.6667, 0.1669, 0.0587], ["Ga", 0.8351, 0.5009, 0.0576], ["Ga", 0.9998, 0.8344, 0.0573], ["Ga", 0.0005, 0.3339, 0.0578], ["N", 0.0, 0.5, 0.0726], ["N", 0.1667, 0.8333, 0.0726], ["N", 0.0, 0.0, 0.0726], ["N", 0.1667, 0.3333, 0.0726], ["N", 0.3333, 0.6667, 0.0726], ["N", 0.3333, 0.1667, 0.0726], ["N", 0.5, 0.5, 0.0726], ["N", 0.6667, 0.8333, 0.0726], ["N", 0.5, 0.0, 0.0726], ["N", 0.6667, 0.3333, 0.0726], ["N", 0.8333, 0.6667, 0.0726], ["N", 0.8333, 0.1667, 0.0726], ["Ga", 0.0, 0.5, 0.1165], ["Ga", 0.1667, 0.8333, 0.1165], ["Ga", 0.0, 0.0, 0.1165], ["Ga", 0.1667, 0.3333, 0.1165], ["Ga", 0.3333, 0.6667, 0.1165], ["Ga", 0.3333, 0.1667, 0.1165], ["Ga", 0.5, 0.5, 0.1165], ["Ga", 0.6667, 0.8333, 0.1165], ["Ga", 0.5, 0.0, 0.1165], ["Ga", 0.6667, 0.3333, 0.1165], ["Ga", 0.8333, 0.6667, 0.1165], ["Ga", 0.8333, 0.1667, 0.1165], ["N", 0.1667, 0.6667, 0.1309], ["N", 0.3333, 1.0, 0.1309], ["N", 0.1667, 0.1667, 0.1309], ["N", 0.3333, 0.5, 0.1309], ["N", 0.5, 0.8333, 0.1309], ["N", 0.5, 0.3333, 0.1309], ["N", 0.6667, 0.6667, 0.1309], ["N", 0.8333, 1.0, 0.1309], ["N", 0.6667, 0.1667, 0.1309], ["N", 0.8333, 0.5, 0.1309], ["N", 0.0, 0.8333, 0.1309], ["N", 1.0, 0.3333, 0.1309], ["Ga", 0.1667, 0.6667, 0.1748], ["Ga", 0.3333, 1.0, 0.1748], ["Ga", 0.1667, 0.1667, 0.1748], ["Ga", 0.3333, 0.5, 0.1748], ["Ga", 0.5, 0.8333, 0.1748], ["Ga", 0.5, 0.3333, 0.1748], ["Ga", 0.6667, 0.6667, 0.1748], ["Ga", 0.8333, 1.0, 0.1748], ["Ga", 0.6667, 0.1667, 0.1748], ["Ga", 0.8333, 0.5, 0.1748], ["Ga", 0.0, 0.8333, 0.1748], ["Ga", 1.0, 0.3333, 0.1748], ["N", 0.0, 0.5, 0.1891], ["N", 0.1667, 0.8333, 0.1891], ["N", 0.0, 0.0, 0.1891], ["N", 0.1667, 0.3333, 0.1891], ["N", 0.3333, 0.6667, 0.1891], ["N", 0.3333, 0.1667, 0.1891], ["N", 0.5, 0.5, 0.1891], ["N", 0.6667, 0.8333, 0.1891], ["N", 0.5, 0.0, 0.1891], ["N", 0.6667, 0.3333, 0.1891], ["N", 0.8333, 0.6667, 0.1891], ["N", 0.8333, 0.1667, 0.1891], ["Ga", 0.0, 0.5, 0.233], ["Ga", 0.1667, 0.8333, 0.233], ["Ga", 0.0, 0.0, 0.233], ["Ga", 0.1667, 0.3333, 0.233], ["Ga", 0.3333, 0.6667, 0.233], ["Ga", 0.3333, 0.1667, 0.233], ["Ga", 0.5, 0.5, 0.233], ["Ga", 0.6667, 0.8333, 0.233], ["Ga", 0.5, 0.0, 0.233], ["Ga", 0.6667, 0.3333, 0.233], ["Ga", 0.8333, 0.6667, 0.233], ["Ga", 0.8333, 0.1667, 0.233], ["N", 0.1667, 0.6667, 0.2474], ["N", 0.3333, 1.0, 0.2474], ["N", 0.1667, 0.1667, 0.2474], ["N", 0.3333, 0.5, 0.2474], ["N", 0.5, 0.8333, 0.2474], ["N", 0.5, 0.3333, 0.2474], ["N", 0.6667, 0.6667, 0.2474], ["N", 0.8333, 1.0, 0.2474], ["N", 0.6667, 0.1667, 0.2474], ["N", 0.8333, 0.5, 0.2474], ["N", 0.0, 0.8333, 0.2474], ["N", 1.0, 0.3333, 0.2474], ["H", 0.3333, 1.0, 0.2702], ["H", 0.1667, 0.1667, 0.2702], ["H", 0.3333, 0.5, 0.2702], ["H", 0.5, 0.8333, 0.2702], ["H", 0.6667, 0.6667, 0.2702], ["H", 0.6667, 0.1667, 0.2702], ["H", 0.8333, 0.5, 0.2702], ["H", 0.0, 0.8333, 0.2702], ["H", 1.0, 0.3333, 0.2702], ["N", 0.1269, 0.2528, 0.7824], ["Hf", 0.6637, 0.7806, 0.7567], ["Sc", 0.3008, 0.0597, 0.8772], ["O", 0.9951, 0.0301, 0.6702], ["O", 0.7765, 0.1366, 0.7921], ["O", 0.8547, 0.5473, 0.7911], ["O", 0.7939, 0.6903, 0.7591], ["O", 0.5771, 0.9294, 0.8433], ["O", 0.9374, 0.4791, 0.8943], ["N", 0.508, 0.7071, 0.7255], ["N", 0.9858, 0.4, 0.7801], ["Sc", 0.1566, 0.1683, 0.8257], ["O", 0.1893, 0.4055, 0.8928], ["Sc", 0.3714, 0.8974, 0.8262], ["O", 0.8717, 0.912, 0.8325], ["O", 0.1934, 0.8665, 0.8473], ["O", 0.6636, 0.3969, 0.8363], ["O", 0.566, 0.8826, 0.7774], ["O", 0.8846, 0.1902, 0.9055], ["Sc", 0.2037, 0.196, 0.9389], ["Hf", 0.826, 0.0183, 0.6949], ["O", 0.2768, 0.1272, 0.7939], ["N", 0.17, 0.848, 0.9582], ["O", 0.0073, 0.5014, 0.6736], ["Hf", 0.388, 0.422, 0.8819], ["Sc", 0.3566, 0.7204, 0.7584], ["N", 0.2463, 0.0934, 0.7317], ["Sc", 0.8236, 0.3494, 0.8115], ["O", 0.2231, 0.7653, 0.7839], ["Hf", 0.7195, 0.9421, 0.8125], ["O", 0.5305, 0.4888, 0.9593], ["O", 0.3077, 0.7166, 0.8486], ["O", 0.3289, 0.6864, 0.96], ["Sc", 0.9685, 0.908, 0.7445], ["O", 0.3373, 0.569, 0.7915], ["N", 0.1928, 0.6214, 0.7297], ["Hf", 0.6483, 0.6549, 0.6928], ["Sc", 0.5259, 0.3122, 0.9329], ["O", 0.4954, 0.9932, 0.961], ["N", 0.8335, 0.6767, 0.6742], ["O", 0.6128, 0.4995, 0.7202], ["O", 0.6522, 0.279, 0.7846], ["O", 0.0759, 0.8045, 0.7299], ["O", 0.3927, 0.9227, 0.7326], ["Hf", 0.9892, 0.6644, 0.6952], ["O", 0.1989, 0.3567, 0.9581], ["O", 0.4085, 0.9854, 0.9006], ["O", 0.4333, 0.0347, 0.7886], ["O", 0.8868, 0.6725, 0.85], ["Sc", 0.036, 0.5907, 0.7611], ["O", 0.8132, 0.1498, 0.96], ["Hf", 0.1688, 0.1788, 0.6956], ["O", 0.249, 0.6927, 0.9043], ["Sc", 0.8376, 0.3237, 0.936], ["Sc", 0.2119, 0.5213, 0.9335], ["O", 0.6508, 0.843, 0.671], ["O", 0.0533, 0.2663, 0.8385], ["O", 0.4565, 0.973, 0.672], ["Sc", 0.5989, 0.088, 0.7608], ["O", 0.8299, 0.8427, 0.9059], ["O", 0.0169, 0.4716, 0.956], ["Hf", 0.9462, 0.2084, 0.7606], ["Sc", 0.3014, 0.9739, 0.6983], ["Hf", 0.4837, 0.2415, 0.8144], ["O", 0.0615, 0.809, 0.8982], ["O", 0.0408, 0.4999, 0.8413], ["O", 0.6223, 0.2641, 0.7286], ["O", 0.6283, 0.9382, 0.9015], ["N", 0.4972, 0.406, 0.7789], ["N", 0.6807, 0.33, 0.6709], ["N", 0.0016, 0.015, 0.9518], ["O", 0.483, 0.6077, 0.8549], ["O", 0.3176, 0.6382, 0.6703], ["N", 0.362, 0.3328, 0.8374], ["O", 0.9875, 0.3273, 0.7196], ["Hf", 0.9981, 0.8308, 0.9394], ["N", 0.3446, 0.2413, 0.9038], ["Hf", 0.2434, 0.9508, 0.7672], ["Sc", 0.5281, 0.3287, 0.6928], ["O", 0.7877, 0.2441, 0.853], ["Hf", 0.99, 0.3325, 0.8729], ["Hf", 0.9478, 0.8642, 0.8697], ["O", 0.6903, 0.3358, 0.9597], ["Hf", 0.1265, 0.6817, 0.8683], ["N", 0.4629, 0.1034, 0.8478], ["Hf", 0.6896, 0.4537, 0.7577], ["Hf", 0.8568, 0.7288, 0.8045], ["Hf", 0.2959, 0.275, 0.7605], ["Hf", 0.632, 0.6436, 0.9314], ["O", 0.1658, 0.3253, 0.6682], ["O", 0.9958, 0.096, 0.7241], ["O", 0.5092, 0.4902, 0.6683], ["Sc", 0.4579, 0.747, 0.8787], ["O", 0.1129, 0.0522, 0.8647], ["O", 0.8437, 0.9636, 0.7713], ["N", 0.6194, 0.4982, 0.8999], ["O", 0.3553, 0.1912, 0.9612], ["O", 0.3273, 0.1607, 0.6723], ["Sc", 0.4513, 0.8041, 0.6941], ["Hf", 0.3381, 0.8585, 0.938], ["Hf", 0.6073, 0.0921, 0.8768], ["O", 0.7444, 0.0995, 0.7266], ["O", 0.6602, 0.2711, 0.9021], ["Hf", 0.1708, 0.476, 0.7007], ["O", 0.0403, 0.8769, 0.7852], ["N", 0.6587, 0.7203, 0.8027], ["Hf", 0.4755, 0.5366, 0.8125], ["O", 0.7913, 0.8403, 0.7176], ["O", 0.8209, 0.1679, 0.6698], ["O", 0.1551, 0.8225, 0.6711], ["O", 0.6758, 0.8293, 0.9571], ["O", 0.2594, 0.3559, 0.7215], ["Hf", 0.7998, 0.0027, 0.9308], ["Sc", 0.1397, 0.4323, 0.8084], ["Hf", 0.7964, 0.3027, 0.7025], ["O", 0.8242, 0.6767, 0.9573], ["O", 0.8738, 0.5036, 0.7269], ["O", 0.4484, 0.6093, 0.9126], ["Hf", 0.7489, 0.4561, 0.8759]]}, "definitions": "The barrier for holes is the channel's valence edge less the insulator's, and that for electrons is the insulator's conduction edge less the channel's. By our own rule, the glass's valence edge passes over one filled level for every 20 anions, which in oxides usually puts it 0.2 to 0.7 eV under the highest, and with nitrogen can put it further. Its conduction edge passes over up to as many empty levels that are spread over fewer than ten atoms.", "run_times": ["r²SCAN and HSE06 on the channel's crystal (4 atoms): 11 s on 16 vCPUs (Intel Xeon).", "melt, quench and vibrations of the glass with PET-MAD, 6 runs (105 atoms): 1,985 to 2,296 s each on 4 vCPUs (AMD EPYC).", "r²SCAN relaxation of the glass in the DFT code, 6 runs (105 atoms): 165 to 854 s each on 16 vCPUs (AMD EPYC, Intel Xeon).", "levels of the glass in the DFT code, once with HSE06 and twice with dielectric-dependent PBE0, 6 runs (105 atoms): 443 to 799 s each on 16 vCPUs (AMD EPYC, Intel Xeon).", "melt and quench of the insulator on the channel with PET-MAD, 10 runs (287 atoms): 928 to 1,371 s each on 16 vCPUs (AMD EPYC, Intel Xeon).", "r²SCAN relaxation of the stack in the DFT code, 10 runs (377 atoms): 457 to 1,034 s each on 16 vCPUs (AMD EPYC, Intel Xeon)."]}